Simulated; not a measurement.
{"formula": "LiPbPuO5", "space_group": "C2/c", "property": "magnetic ordering temperature, exchange couplings and magnons", "method": {"name": "r²SCAN+U (U = 1 eV on Pu) fit to collinear orders' energies, with a classical Monte Carlo", "program": "The DFT code and UppASD 6.0.2", "known_error": "Our tests had too few crystals with such spins to give its error."}, "notes": ["These values belong to the calculated collinear order, which may well not be the real one, and another order would have others.", "The couplings are from the energies of collinear orders, with the relaxed crystal held. 16 runs were made, in cells of up to 32 atoms. The k-meshes have 20 to 45 points.", "The Curie–Weiss temperature is much rougher than an ordering temperature, and can have the wrong sign where couplings compete.", "With the same couplings, quantum spins S would have mean-field and Curie–Weiss temperatures (S + 1)/S times as large as these classical ones.", "With a U the couplings and magnons may still be too strong. Classical spins order too low, which can hide that in the temperature.", "The remaining notes are on the crystal's structure and ground state.", "With spin–orbit coupling a gap in r²SCAN+U is usually too narrow, so it needn't be nearer the real one than the gap without.", "r²SCAN+U can choose the wrong magnetic order, or give one to a crystal that really has none."], "caution": "Some of these results are doubtful; see the notes after them.", "values": {"neel_temperature_K": null}, "structure": {"cell": {"a": 7.094, "b": 9.471, "c": 8.018, "beta": 115.11}, "sites": [["Li", "4e", 0, 0.0534, 0.25], ["Pb", "4e", 0, 0.435, 0.25], ["Pu", "4c", 0.25, 0.25, 0], ["O", "4e", 0, 0.6784, 0.25], ["O", "8f", 0.0602, 0.1921, 0.0901], ["O", "8f", 0.2459, 0.4453, 0.0932]], "relaxed_in": "r²SCAN+U (U = 1 eV on Pu)", "starting_structure": "a calculated one from the Alexandria database"}, "ground_state": {"method": "r²SCAN+U", "program": "dft", "energy_above_hull_meV_per_atom": 119, "magnetic_order": "antiferromagnetic"}, "notes_on_the_results": {"notes": ["Because of the f moments of Pu, none of the figures below is given as a value.", "They are fitted to E = −Σ J e·e over pairs of unit vectors, so a positive J favours parallel spins. There are 7 couplings, out to 8.0 Å, which take in those of longer bonds. Of the couplings, 2 are too small to tell from none, and taken as none. The fit misses the energies by 0.01 meV per spin, where those energies span 3.2 meV per spin. The spins are Pu 1.0 μB, by the orders' net moments. Spin–orbit coupling is left out, and the functional describes the f moments of Pu badly, so what follows may be far from the truth. One of the orders lies 0.14 meV per spin below the calculated order.", "The chief couplings in meV, each with the first atom's number of such neighbours and how their spins lie: Pu–Pu −1.41 (2 at 4.07 Å, opposed), −0.06 (2 at 5.92 Å, parallel), −0.05 (2 at 5.92 Å, parallel), −0.02 (4 at 6.20 Å, opposed), −0.06 (2 at 6.38 Å, opposed).", "All of one atom's couplings add up to: Pu +2.80 meV. In such a sum each counts as positive where it favours this order. In the model, parallel spins lie 3.0 meV per spin above this order, with the structure held.", "Cooled in UppASD, the model ends in another collinear order, 0.14 meV per spin below this order. That gain is 9.0% of the cooled state's energy. In that state the Pu–Pu pairs at 5.92 Å that are parallel in this order have a mean cosine of −1.00, and the Pu–Pu pairs at 6.20 Å that are opposed in this order have a mean cosine of +1.00.", "In a classical Monte Carlo (UppASD) the cooled state orders at 4.6 K, against 12 K in mean field. That state isn't the collinear order that was calculated. The Curie–Weiss temperature is −13 K for these classical spins.", "The remaining notes are on the crystal's structure and ground state.", "The ground state's moments on plutonium are the spins alone, without the orbital moments that spin–orbit coupling brings. The real moments on plutonium, and their order, may be quite different, or they may vanish."]}, "run_times": {"this_property": ["r²SCAN+U single point, 15 runs (spin-polarised): from 26 s (16 atoms, 45 k-points) to 89 s (32 atoms, 24 k-points) on 16 vCPUs (Intel Xeon), summing to 13 min.", "r²SCAN+U single point (16 atoms, 45 k-points, spin-polarised): 54 s on 4 vCPUs (Intel Xeon).", "UppASD, classical Heisenberg Monte Carlo temperature scan with the model's ground state (2 spins and 12 couplings per cell, supercells of some thousands of spins): 51 s on 16 vCPUs (AMD EPYC).", "Together these used 3.8 vCPU-hours."]}}